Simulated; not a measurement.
{"formula": "TaCrP", "space_group": "Pnma", "property": "a calculation that gave no result", "of": {"calculation": "a search for hops in a learned potential", "settings": {"ion": "Cr", "by": "vacancy"}}, "method": {"name": "a search for hops in a learned potential, for the crystal as relaxed in r²SCAN", "program": "UPET 0.3.1, and the DFT code"}, "notes": ["The remaining notes are on the crystal's structure and ground state.", "r²SCAN can give a metal moments that are too large, or that the real one lacks, and can choose the wrong order."], "structure": {"cell": {"a": 6.244, "b": 3.512, "c": 7.36}, "sites": [["Ta", "4c", 0.03, 0.25, 0.1719], ["Cr", "4c", 0.1435, 0.25, 0.5614], ["P", "4c", 0.2695, 0.25, 0.8688]], "relaxed_in": "r²SCAN", "starting_structure": "a calculated one from the Materials Project"}, "ground_state": {"method": "r²SCAN", "program": "dft", "energy_above_hull_meV_per_atom": 0, "magnetic_order": "ferromagnetic"}, "notes_on_the_results": {"notes": ["No barrier is given for Cr by vacancies, since the lowest path that was found between Cr's own sites needs a hop of 2.67 Å, while P's lie 2.32 Å from them, so that a cycle of jumps through those, which isn't tried, may be lower. So DFT had no sound path to calculate. The search ran in the learned potential PET-OMat, in a supercell of 48 atoms that repeats every 9.4 Å, with the crystal's lattice held. The vacancy and its saddles were then relaxed again in a cell of 288 atoms (16.1 Å), whose energies are given. In PET-OMat the perfect supercell is slightly unstable: relaxed from small random shifts, its atoms end up to 0.20 Å from their sites, and its energy falls by 2.6 meV per atom, or 0.13 eV in all. The hops are those of the distorted supercell, with one of each kind standing for the rest. Energies are counted from the vacancy's lowest form. The lowest hop is one of 2.67 Å, with its saddle at 1.87 eV. Of 7 candidate hops, 1 was followed to a saddle. As the potential relaxes them, without DFT, the hops that it followed to a saddle cross the crystal along b at 1.87 eV, which fails a check and may be far off. That figure doesn't count as a value. Every barrier, place, length and energy here, but the perfect crystal's, comes from structures that the learned potential relaxed and DFT didn't. Within one search, any second potential only recalculates the energies, with no atom moved, and its figures aren't given here."]}, "run_times": {"this_calculation": ["The learned potential PET-OMat, relaxations and nudged elastic bands for a vacancy's hops, then single points of the smaller cell in MACE-MPA-0 (47 atoms, at least 1 path, minima and saddles relaxed again with 287 atoms): 2.0 min on 16 vCPUs (AMD EPYC)."]}}